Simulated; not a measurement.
{"formula": "Ca6RuSb2", "space_group": "P-62m", "property": "altermagnetism and spin splitting", "method": {"name": "r²SCAN+rVV10", "program": "dft", "known_error": "Its classing of a given order agreed with a second analysis for all 137 antiferromagnets in our tests, so it is as sure as the calculated order and structure."}, "notes": ["The values leave out spin–orbit coupling.", "The remaining notes are on the crystal's structure and ground state.", "The magnetic orders were compared without spin–orbit coupling, which is strong on Ru, and can change which is lowest.", "r²SCAN+rVV10 can give a metal moments that are too large, or that the real one lacks, and can choose the wrong order."], "values": {"is_altermagnet": false, "largest_spin_moment_within_a_sphere_μB": 0.59}, "structure": {"cell": {"a": 8.199, "c": 4.437}, "sites": [["Ca", "3f", 0.4072, 0, 0], ["Ca", "3g", 0.7601, 0, 0.5], ["Ru", "1a", 0, 0, 0], ["Sb", "2d", "1/3", "2/3", 0.5]], "relaxed_in": "r²SCAN+rVV10", "starting_structure": "a calculated one from the Alexandria database"}, "ground_state": {"method": "r²SCAN+rVV10", "program": "dft", "energy_above_hull_meV_per_atom": 79, "magnetic_order": "antiferromagnetic"}, "notes_on_the_results": {"notes": ["In the calculated order, spins are opposed in all of the Ru–Ru pairs at 4.44 Å. The real crystal's pattern can be another.", "It isn't an altermagnet, since a translation takes one spin's atoms to the other's, which makes the two spins' bands the same at every k-point. None of the orders that were searched is one."]}}